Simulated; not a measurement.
{"formula": "HgTcO4Cl", "space_group": "C2/m", "property": "Bader charges", "method": {"name": "r²SCAN+rVV10, with Bader's analysis of the density", "program": "our DFT code", "known_error": "In our tests on over 100 crystals, our DFT code's and VASP's mean charges of an element differed by 0.01 e in the median, and by about 0.3 e at most, in perchlorates, where our DFT code's match a calculation with all the electrons."}, "notes": ["Sites are numbered by element in the order of the structure's list, and are given only where an element's atoms differ by 0.05 e or more.", "A Bader charge is not an oxidation state: in a salt it's usually smaller, and in an alloy it also counts how the atoms share the space.", "Our own script averages the atoms' charges, and gives any maximum of the density on a bond between two like atoms of a non-metal or metalloid to those atoms.", "The values leave out spin–orbit coupling.", "The remaining notes are on the crystal's structure and ground state.", "In a crystal of molecules, the gap in r²SCAN+rVV10 was typically 35 to 45% narrower than by G₀W₀ in our tests."], "structure": {"cell": {"a": 10.876, "b": 7.494, "c": 7.415, "beta": 119.59}, "sites": [["Hg", "4i", 0.2004, 0, 0.1318], ["Tc", "4i", 0.3813, 0, 0.7007], ["O", "4i", 0.354, 0, 0.4483], ["O", "4i", 0.4398, 0, 0.1341], ["O", "8j", 0.1948, 0.3152, 0.2638], ["Cl", "4i", 0.0422, 0, 0.7788]], "relaxed_in": "r²SCAN+rVV10", "starting_structure": "a calculated one from the Alexandria database"}, "values": {"mean_charges_e": {"Hg": 1.12, "Tc": 2.63, "O": -0.83, "Cl": -0.42}, "charges_of_unlike_sites_e": {"O1": -0.88, "O2": -0.84, "O3": -0.8}, "mean_basin_volumes_Å3": {"Hg": 21.5, "Tc": 11.0, "O": 16.4, "Cl": 31.8}}, "ground_state": {"method": "r²SCAN+rVV10", "program": "our DFT code", "energy_above_hull_meV_per_atom": 4, "magnetic_order": "none"}, "run_times": {"this_property": ["Our DFT code, r²SCAN+rVV10 single point with Bader charges (14 atoms, 144 k-points): 15 s on 16 vCPUs (Intel Xeon)."]}}